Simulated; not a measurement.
{"formula": "YScO2S", "space_group": "P4mm", "property": "band gap under pressure", "method": {"name": "r²SCAN, from cells of slightly less and more volume with the shape and atoms relaxed, at 0 K", "program": "dft", "known_error": "In our tests of r²SCAN on nine mostly stiff crystals without moments, the gap's dE/d ln V was on average 1.0 eV from the measured one and its dE/dP 7 meV per GPa, though a soft crystal's error per GPa can be many times that."}, "notes": ["The remaining notes are on the crystal's structure and ground state.", "The gap in r²SCAN is typically 20 to 30% too narrow, by our tests."], "caution": "Some of these results are doubtful; see the notes after them.", "structure": {"cell": {"a": 3.82, "c": 5.832}, "sites": [["Y", "1a", 0, 0, 0], ["Sc", "1b", 0.5, 0.5, 0.3408], ["O", "2c", 0.5, 0, 0.2156], ["S", "1b", 0.5, 0.5, 0.7695]], "relaxed_in": "r²SCAN", "starting_structure": "a calculated one from the Open Quantum Materials Database"}, "values": {"gap_slope_with_pressure_meV_per_GPa": null, "gap_slope_with_log_volume_eV": null, "least_direct_gap_slope_with_log_volume_eV": -3.01, "hydrostatic_bulk_modulus_GPa": 107}, "ground_state": {"method": "r²SCAN", "program": "dft", "energy_above_hull_meV_per_atom": 38, "band_gap_eV": 3.61, "magnetic_order": "none"}, "notes_on_the_results": {"notes": ["With 2% less and more volume (steps of 0.02 in ln V), and the shape and atoms relaxed, the pressure changes by +2.22 and −2.05 GPa, which is a bulk modulus of 107 GPa. Each 1% of volume changes a by 0.29% and c by 0.42%.", "The r²SCAN gap changes by +24 meV when squeezed and by −33 meV when stretched. Those make no single slope. The squeezed side alone gives a dE/d ln V of −1.18 eV and the stretched side −1.64, and neither counts as a result.", "The least direct gap changes by +57 meV when squeezed and by −63 meV when stretched, so its dE/d ln V is −3.01 eV and its dE/dP is 28.3 meV per GPa."]}, "run_times": {"this_property": ["r²SCAN relaxation in a fixed cell, 5 runs (5 atoms, 490 k-points): from 10 s (1 step) to 17 s (4 steps) on 4 vCPUs (AMD EPYC), summing to 63 s.", "r²SCAN single point with band energies, 3 runs (5 atoms, 100 k-points, bands at 47 k-points): 6 to 8 s each on 4 vCPUs (AMD EPYC), summing to 21 s.", "Together these used 5.6 vCPU-minutes."]}}